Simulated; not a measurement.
{"formula": "CrMnRuGe", "space_group": "I-4m2", "property": "plasma frequency and Fermi velocity", "method": {"name": "r²SCAN", "program": "The DFT code and BoltzTraP2 26.3.1", "known_error": "In our tests on 28 metals, its plasma frequencies missed the measured ones by 13% in the median and were mostly too high, most of all in the magnets Fe and FeSn, at 1.7 and 2.6 times the measured."}, "notes": ["BoltzTraP2 interpolated the bands from 593 irreducible k-points. The sums over the Fermi surface are at 300 K, without spin–orbit coupling. The plasma frequency is Drude's, unscreened. All electrons are taken to have one mean free path λ, which isn't calculated. Correlations that make electrons heavier are left out.", "These are the figures of the magnetic order that is given, and can change much with that order.", "The remaining notes are on the crystal's structure and ground state.", "r²SCAN puts the magnetic metals Cr, Fe and Co too low in energy beside many of their compounds, so one that has been made can seem unstable, most of all where that element is among its competing phases.", "r²SCAN can give a metal moments that are too large, or that the real one lacks, and can choose the wrong order."], "structure": {"cell": {"a": 3.767, "c": 7.716}, "sites": [["Cr", "2a", 0, 0, 0], ["Mn", "2c", 0, 0.5, 0.25], ["Ru", "2d", 0, 0.5, 0.75], ["Ge", "2b", 0, 0, 0.5]], "relaxed_in": "r²SCAN", "starting_structure": "a calculated one from the Open Quantum Materials Database"}, "values": {"plasma_frequency_eV": 3.29, "rms_fermi_velocity_1e5_m_per_s": 3.85, "resistivity_times_mean_free_path_1e-16_ohm_m2": 19.1, "lowest_plasma_frequency_eV": 2.96, "highest_plasma_frequency_eV": 3.87, "resistivity_times_mean_free_path_along_best_axis_1e-16_ohm_m2": 15.5, "resistivity_times_mean_free_path_along_worst_axis_1e-16_ohm_m2": 21.6, "spin_polarisation_of_current_percent": -15}, "ground_state": {"method": "r²SCAN", "program": "dft", "energy_above_hull_meV_per_atom": 40, "magnetic_order": "ferrimagnetic"}, "notes_on_the_results": {"notes": ["The plasma frequency is 2.96 eV in the ab plane and 3.87 along c, with a root mean square of 3.29.", "The resistivity times λ is 21.6 × 10⁻¹⁶ Ω m² in the ab plane and 15.5 along c, with a harmonic mean of 19.1.", "The mean plasma frequency is 2.15 eV for the majority spin and 2.50 eV for the minority spin, which add in squares. In these sums the two spins have 0.11 and 0.27 states per eV and atom, with root-mean-square velocities of 4.60 and 3.48 × 10⁵ m/s. With one relaxation time, the current's spin polarisation is 15%, in favour of the minority spin.", "The remaining notes are on the crystal's structure and ground state.", "The crystal's relaxation began in space group F-43m with 4 atoms in the primitive cell, and didn't keep that symmetry."]}, "run_times": {"this_property": ["r²SCAN single point with band energies, 3 runs (4 atoms, 3,888 k-points, spin-polarised): from 99 s (bands at 320 k-points) to 2.5 min (bands at 593 k-points) on 4 vCPUs (Intel Xeon), summing to 6.5 min.", "BoltzTraP2, band interpolation and Boltzmann transport, 2 runs (4 atoms, 8 bands): 10 s (221 irreducible k-points) and 12 s (593 irreducible k-points) on 4 vCPUs (AMD EPYC).", "Together these used 27 vCPU-minutes."]}}